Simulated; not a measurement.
{"formula": "Sc3CuAl3Si2", "space_group": "P-62m", "property": "electric field gradients and quadrupole couplings", "method": {"name": "r²SCAN", "program": "dft", "known_error": "In our tests on 74 crystals, 83 quadrupole couplings of various elements lay typically 10% from the measured ones, and within 25% four times in five, though small ones can be far off."}, "notes": ["The gradients are for atoms at rest. Vzz is the tensor's principal value of largest size. A coupling is the size of eQVzz/h, for the isotope's tabulated quadrupole moment Q (Stone, IAEA, INDC(NDS)-0833, 2021)."], "caution": "Some of these results are doubtful; see the notes after them.", "structure": {"cell": {"a": 6.637, "c": 3.945}, "sites": [["Sc", "3f", 0.4084, 0, 0], ["Cu", "1a", 0, 0, 0], ["Al", "3g", 0.7589, 0, 0.5], ["Si", "2d", "1/3", "2/3", 0.5]], "relaxed_in": "r²SCAN", "starting_structure": "a calculated one from the Alexandria database"}, "values": {"sites": {"Sc": {"Vzz_1e21_V_per_m2": 0.94, "asymmetry": 0.02, "isotope": "45Sc", "quadrupole_coupling_size_MHz": 5.0, "highest_NQR_line_MHz": 1.07}, "Cu": {"Vzz_1e21_V_per_m2": -1.58, "asymmetry": 0.0, "Vzz_axis": "along c", "isotope": "63Cu", "quadrupole_coupling_size_MHz": 8.4, "highest_NQR_line_MHz": 4.2}, "Al": {"Vzz_1e21_V_per_m2": -0.56, "asymmetry": 0.66, "isotope": "27Al", "quadrupole_coupling_size_MHz": 1.98, "highest_NQR_line_MHz": 0.553}, "Si": {"Vzz_1e21_V_per_m2": -2.55, "asymmetry": 0.0}}}, "ground_state": {"method": "r²SCAN", "program": "dft", "energy_above_hull_meV_per_atom": 0, "magnetic_order": "none"}, "notes_on_the_results": {"notes": ["By Löwdin's projections, Cu's d orbitals hold 9.68 electrons, and dxy + dx²−y² − (dxz + dyz)/2 − dz² is +0.01, with z along the axis of Vzz. These counts move charge from anions to cations, so they compare only between sites with like neighbours, and to about 0.03 electron. A positive imbalance makes Vzz more positive, but uneven p orbitals, which aren't counted, often outweigh it.", "At Sc, Al and Si, a coarser mesh of k-points may change the gradient by up to a quarter, or by 0.04 × 10²¹ V/m² where it is small."]}, "run_times": {"this_property": ["r²SCAN single point with electric field gradients (9 atoms, 3,087 k-points): 15 s on 16 vCPUs (AMD EPYC).", "r²SCAN single point with electric field gradients (9 atoms, 1,600 k-points): 23 s on 4 vCPUs (AMD EPYC).", "r²SCAN single point (9 atoms, 832 k-points): 23 s on 4 vCPUs (AMD EPYC).", "Together these used 7.1 vCPU-minutes."]}}